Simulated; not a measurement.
{"formula": "Sr3Sc2O5Se", "space_group": "P4/mmm", "property": "spin–orbit splittings at the band edges", "method": {"name": "r²SCAN with spin–orbit coupling", "program": "dft", "known_error": "In our tests on 11 semiconductors with no atom heavier than tellurium, r²SCAN's split-off energies were typically 5% under the measured ones (in Carrier and Wei, arXiv:cond-mat/0403409), while its gaps are usually too narrow, and its spin splittings have had only one test against measurement (Sakano et al., arXiv:1205.3005)."}, "notes": ["The bands, and so the gap, were made self-consistent with spin–orbit coupling, with no atom moved.", "The crystal has an inversion, which with time reversal keeps every level twofold, so no band's spins are split.", "The remaining notes are on the crystal's structure and ground state.", "The gap in r²SCAN is typically 20 to 30% too narrow, by our tests."], "structure": {"cell": {"a": 4.089, "c": 10.923}, "sites": [["Sr", "1a", 0, 0, 0], ["Sr", "2g", 0, 0, 0.3407], ["Sc", "2h", 0.5, 0.5, 0.1806], ["O", "1c", 0.5, 0.5, 0], ["O", "4i", 0, 0.5, 0.2038], ["Se", "1d", 0.5, 0.5, 0.5]], "relaxed_in": "r²SCAN", "starting_structure": "a calculated one, made by putting other elements into a structure from the Materials Project or the Crystallography Open Database and relaxing it with the learned potential PET-OMat"}, "values": {"r²SCAN_gap_without_the_coupling_eV": 3.68, "r²SCAN_gap_with_the_coupling_eV": 3.59, "valence_top_at": "Γ", "conduction_bottom_at": "Γ", "valence_spin_splitting_meV": 0, "valence_spin_splitting_coefficient_α_eV_Å": 0, "conduction_spin_splitting_meV": 0, "conduction_spin_splitting_coefficient_α_eV_Å": 0}, "ground_state": {"method": "r²SCAN", "program": "dft", "energy_above_hull_meV_per_atom": 27, "magnetic_order": "none"}, "notes_on_the_results": {"notes": ["Without the coupling, neither edge is a threefold level that lies clear of the other bands, so no split-off energy is given."]}, "run_times": {"this_property": ["r²SCAN+SOC single point with band energies (11 atoms, 64 k-points, with a search for the band edges over many further k-points): 11 s on 16 vCPUs (AMD EPYC)."]}}